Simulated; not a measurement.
{"formula": "Cu2Au2Se7", "space_group": "P-1", "property": "electric field gradients and quadrupole couplings", "method": {"name": "r²SCAN+rVV10", "program": "dft", "known_error": "These runs use's own PAW data, which differ from the ground state's."}, "notes": ["The gradients are for atoms at rest. Vzz is the tensor's principal value of largest size. A coupling is the size of eQVzz/h, for the isotope's tabulated quadrupole moment Q (Stone, IAEA, INDC(NDS)-0833, 2021). A site's number counts its element's sites in the structure's order.", "Spin–orbit coupling is left out, which can move the gradients at and beside Au. In our tests it moved some heavy elements' by next to nothing, and Bi's in Bi₂Se₃ by over half.", "The remaining notes are on the crystal's structure and ground state.", "r²SCAN+rVV10 puts Cu's and Ag's filled d levels too high, so such a compound's gap is typically 0.6 to 1.1 eV too narrow, and can close."], "caution": "Some of these results are doubtful; see the notes after them.", "values": {"sites": {"Cu": {"Vzz_1e21_V_per_m2": 8.59, "asymmetry": 0.09, "isotope": "63Cu", "quadrupole_coupling_size_MHz": 45.7, "highest_NQR_line_MHz": 22.9}, "Au": {"Vzz_1e21_V_per_m2": 22.9, "asymmetry": 0.26, "Vzz_axis": "at 80° to its shortest bond (to Se)", "isotope": "197Au", "quadrupole_coupling_size_MHz": 303, "highest_NQR_line_MHz": 153}, "Se1": {"Vzz_1e21_V_per_m2": 62.9, "asymmetry": 0.39}, "Se2": {"Vzz_1e21_V_per_m2": -25.5, "asymmetry": 0.3}, "Se3": {"Vzz_1e21_V_per_m2": -35.0, "asymmetry": 0.93}, "Se4": {"Vzz_1e21_V_per_m2": 40.2, "asymmetry": 0.89}}}, "structure": {"cell": {"a": 5.551, "b": 7.295, "c": 7.815, "alpha": 112.77, "beta": 98.75, "gamma": 100.02}, "sites": [["Cu", "2i", 0.325, 0.3072, 0.1067], ["Au", "2i", 0.1361, 0.2778, 0.6357], ["Se", "1a", 0, 0, 0], ["Se", "2i", 0.1625, -0.0016, 0.3367], ["Se", "2i", 0.2173, 0.5306, 0.9759], ["Se", "2i", 0.3756, 0.5803, 0.6047]], "relaxed_in": "r²SCAN+rVV10", "starting_structure": "a calculated one from the Alexandria database"}, "ground_state": {"method": "r²SCAN+rVV10", "program": "dft", "energy_above_hull_meV_per_atom": 143, "magnetic_order": "none"}, "notes_on_the_results": {"notes": ["By Löwdin's projections in the DFT code, Au's d orbitals hold 9.47 electrons, and dxy + dx²−y² − (dxz + dyz)/2 − dz² is −0.37, with z along the axis of Vzz. These counts move charge from anions to cations, so they compare only between sites with like neighbours, and to about 0.03 electron. A positive imbalance makes Vzz more positive, but uneven p orbitals, which aren't counted, often outweigh it.", "The gradient at Au is less sure than the known error says. Those of linear gold(I) were 11 to 38% too small, and those of square-planar gold(III) up to 1.9 mm/s off, most of all where the measured one is near zero.", "Where the asymmetry is near 1, Vzz's sign and axis say little."]}, "run_times": {"this_property": ["r²SCAN+rVV10 single point with electric field gradients (11 atoms, 175 k-points): 40 s on 4 vCPUs (Intel Xeon).", "r²SCAN+rVV10 single point (11 atoms, 175 k-points): 26 s on 16 vCPUs (AMD EPYC).", "Together these used 9.6 vCPU-minutes."]}}